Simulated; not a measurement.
{"formula": "TiNiSn", "space_group": "F-43m", "property": "dielectric response", "method": {"name": "r²SCAN perturbation theory, at 0 K", "program": "dft", "known_error": "In our tests against measurements, in r²SCAN, electronic permittivities over 5, in transition metals' compounds, were typically 16% too high (12 crystals), and static ones from 20 to 40 were 16% off (20, mostly measured at room temperature)."}, "notes": ["In our tests on crystals that have gaps under 1.5 eV and no Pb or Bi, the electronic permittivity was up to 40% off.", "The indices and the reflectance, at normal incidence, hold well below the gap and above the vibrations, and the polarisability is by Clausius and Mossotti's relation.", "The listed frequencies are harmonic, at Γ and transverse, with each degenerate set given once. Stability away from Γ wasn't calculated.", "The static permittivity is for a cell that keeps its shape, so it leaves out any part from a piezoelectric strain.", "The values leave out spin–orbit coupling.", "The remaining notes are on the crystal's structure and ground state.", "In an intermetallic compound, boride, carbide or silicide of a transition metal, the gap in r²SCAN can be too wide as well as too narrow."], "caution": "Some of these results are doubtful; see the notes after them.", "values": {"static_permittivity": 28.5, "electronic_permittivity": 21.4, "ionic_permittivity": 7.08, "refractive_index": 4.63, "principal_refractive_indices": [4.631, 4.631, 4.631], "birefringence": 0.0, "reflectance_below_the_gap": 0.416, "electronic_polarisability_Å3_per_formula_unit": 10.7, "static_permittivity_tensor": [[28.5, 0, 0], [0, 28.5, 0], [0, 0, 28.5]], "electronic_permittivity_tensor": [[21.4, 0, 0], [0, 21.4, 0], [0, 0, 21.4]], "born_charges_e": [{"site": "Ti", "mean": 2.88}, {"site": "Ni", "mean": -4.07}, {"site": "Sn", "mean": 1.19}], "infrared_active_frequencies_cm-1": [224, 252], "permittivity_that_each_adds": [0.19, 6.89], "other_optical_frequencies_cm-1": [], "highest_polar_longitudinal_frequency_cm-1": 290}, "measured": ["The measured highest Raman-active phonon that isn't an LO mode is 255 cm⁻¹, at 80 K, by Raman spectroscopy (quoted by Hermet et al., arXiv:1309.7195, 2013).", "A measured frequency includes anharmonicity, which a harmonic one leaves out, and a mode that the measurement doesn't see can lie higher.", "Measured: highest zone-centre phonon 255 cm⁻¹ (Raman spectroscopy)."], "structure": {"cell": {"a": 5.905}, "sites": [["Ti", "4a", 0, 0, 0], ["Ni", "4c", 0.25, 0.25, 0.25], ["Sn", "4b", 0.5, 0.5, 0.5]], "relaxed_in": "r²SCAN", "starting_structure": "a calculated one from the Materials Project"}, "ground_state": {"method": "r²SCAN", "program": "dft", "energy_above_hull_meV_per_atom": 0, "magnetic_order": "none"}, "notes_on_the_results": {"notes": ["The k-mesh may be coarse for the vibrations. It wasn't refined further, since a small error in their forces would change the static permittivity by under 4%.", "The least direct gap is only 1.37 eV in r²SCAN, whose gaps are usually too narrow, so the electronic permittivity and the figures that follow from it may be too large. In our tests r²SCAN's ε∞ was 7% above measurement in GaAs, but 29% in Cu₂O, whose band edge has d states.", "Of the 7.08 that the ions add to the mean permittivity, 6.89 comes from the vibration at 252 cm⁻¹ (kinetic energy 51% Ni and 49% Ti). The lowest vibration that adds 0.1 or more is at 224 cm⁻¹ (47% Sn, 30% Ti and 23% Ni), and adds 0.19. The polar vibrations' mean frequency, weighted by what each adds and taken over inverse squares, is 251 cm⁻¹.", "The lowest optical vibration's kinetic energy is 47% Sn, 30% Ti and 23% Ni, and the highest one's 51% Ni and 49% Ti.", "The remaining notes are on the crystal's structure and ground state.", "Learned potentials relaxed some other structures of this formula and put them higher, and DFT didn't calculate them, so one may still be lower."]}, "run_times": {"this_property": ["r²SCAN DFPT Γ-point phonons, permittivity and Born charges with their ground state (3 atoms, 432 k-points, 432-point k-mesh for the density and further k-points of its own for the field's response): 15 s on 4 vCPUs (AMD EPYC)."]}}